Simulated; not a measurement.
{"formula": "CaRh2Si2", "space_group": "I4/mmm", "property": "surface energy and work function", "of": {"face": "(1 0 1)", "termination": "half a plane of Ca, with Rh at 0.94 Å beneath it as cut"}, "method": {"name": "r²SCAN on a slab", "program": "dft", "known_error": "In our r²SCAN tests, work functions were 0.2 eV too low on average and up to 0.7 (37 faces of 16 crystals), and five elements' mean surface energies within 21% of measurement; compounds' are untested."}, "notes": ["The surface stress is rough: in our test on one face of a metal, it went from 0.8 to 1.9 N/m with the mesh and the thickness.", "The cut leaves half of one plane on each side, and a face that ends in a whole plane can have very different values.", "The cut breaks 18.2 Ca–Rh (3.23 Å), 18.2 Ca–Si (3.15 Å), 9.1 Rh–Rh (2.88 Å) and 9.1 Rh–Si (2.38 Å) bonds per nm², for the two new faces together.", "The slab is bare and stoichiometric. A learned potential (PET-OMat) chose its cut and starting positions, from which r²SCAN relaxed it. A reconstruction may have been missed, and no other thickness was tried."], "values": {"surface_energy_J_per_m2": 1.78, "work_function_eV": 3.03, "tensile_surface_stress_averaged_over_directions_N_per_m": 1.1, "outer_atoms_move_out_from_slab_middle_A": {"Ca": -0.13}}, "structure": {"cell": {"a": 4.072, "c": 10.013}, "sites": [["Ca", "2a", 0, 0, 0], ["Rh", "4d", 0, 0.5, 0.25], ["Si", "4e", 0, 0, 0.3726]], "relaxed_in": "r²SCAN", "starting_structure": "a calculated one from the Materials Project", "slab": {"atoms": 40, "thickness_A": 15.1, "surface_cell": {"a": 5.78, "b": 8.14, "gamma": 69.4}}}, "ground_state": {"method": "r²SCAN", "program": "dft", "energy_above_hull_meV_per_atom": 0, "magnetic_order": "none"}, "notes_on_the_results": {"notes": ["Another cut of this face gives 1.84 J/m², as the mean of its two sides."]}, "run_times": {"this_property": ["The learned potential PET-OMat, first guess at the structure, which DFT may not use (5 atoms): 10 s on 4 vCPUs (Intel Xeon).", "The learned potential PET-OMat, screening and relaxations of candidate slabs, 3 runs (at most 112 atoms): from 35 s (1 face) to 94 s (13 faces) on 16 vCPUs, summing to 2.8 min.", "r²SCAN relaxation in a fixed cell, 5 runs (cell with vacuum): from 14 s (15 atoms, 81 k-points, 5 steps) to 54 s (30 atoms, 45 k-points, 4 steps) on 16 vCPUs (AMD EPYC), summing to 3.0 min.", "r²SCAN single point, 5 runs: from 29 s (5 atoms, 2,548 k-points) to 1.7 min (10 atoms, 1,274 k-points) on 4 vCPUs, summing to 4.5 min.", "r²SCAN single point, 5 runs: from 34 s (10 atoms, 1,260 k-points) to 72 s (40 atoms, 70 k-points, cell with vacuum) on 16 vCPUs (AMD EPYC), summing to 4.2 min.", "Together these used 3.0 vCPU-hours.", "These runs were for 5 cuts of its faces together."]}}